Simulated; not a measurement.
{"formula": "Na2RhCuH6", "space_group": "P-3m1", "property": "effective masses", "method": {"name": "r²SCAN without spin–orbit coupling or phonons, as the bare bands' conductivity masses, averaged over each edge's carriers at 300 K", "program": "The DFT code and BoltzTraP2 26.3.1", "known_error": "We have no test on the edges of a gap that may lie between d levels, whose masses depend strongly on the functional."}, "notes": ["A carrier's mass is the harmonic mean over directions.", "The distance to the next band is the least at one k-point, among the states within 0.1 eV of the edge.", "Spin–orbit coupling splits a degenerate valence top, and can make the holes' density-of-states mass lighter."], "caution": "Some of these results are doubtful; see the notes after them.", "values": {"electron_mass_mₑ": 0.51, "electron_masses_by_direction_mₑ": {"in the ab plane": 0.65, "along c": 0.35}, "electron_density_of_states_mass_mₑ": 1.1, "effective_density_of_conduction_states_at_300_K_per_cm3": 2.9e+19, "conduction_bottom_at": "L", "distance_to_the_next_conduction_band_eV": 1.32, "hole_mass_mₑ": 1.1, "hole_masses_by_direction_mₑ": {"in the ab plane": 2.4, "along c": 0.51}, "hole_density_of_states_mass_mₑ": 2.3, "effective_density_of_valence_states_at_300_K_per_cm3": 8.8e+19, "valence_top_at": "A", "distance_to_the_next_valence_band_eV": 0.0}, "structure": {"cell": {"a": 5.121, "c": 4.906}, "sites": [["Na", "2d", "1/3", "2/3", 0.1799], ["Rh", "1a", 0, 0, 0], ["Cu", "1b", 0, 0, 0.5], ["H", "6i", 0.1468, 0.8532, 0.7852]], "relaxed_in": "r²SCAN", "starting_structure": "a calculated one from the Alexandria database"}, "ground_state": {"method": "r²SCAN", "program": "dft", "energy_above_hull_meV_per_atom": 23, "magnetic_order": "none"}, "notes_on_the_results": {"notes": ["Two bands meet at the valence top, to within 5 meV.", "The gap of these bands, 0.83 eV, is well under HSE06's with spin–orbit coupling, 1.70, but HSE06 can overstate the gaps of such compounds, so either may be the nearer.", "The remaining notes are on the crystal's structure and ground state.", "At its size, the gap in r²SCAN is typically 20 to 40% too narrow, by our tests, and can be under half the real one."]}, "run_times": {"this_property": ["r²SCAN single point with band energies, 2 runs (10 atoms, 180 k-points): 11 s (bands at 70 k-points) and 13 s (bands at 171 k-points) on 4 vCPUs (Intel Xeon).", "r²SCAN single point with band energies, 3 runs (10 atoms, 180 k-points): from 4 s (bands at 257 k-points) to 7 s (bands at 320 k-points) on 16 vCPUs (Intel Xeon), summing to 17 s.", "BoltzTraP2, band interpolation and Boltzmann transport (10 atoms, 3 bands, 458 irreducible k-points): 7 s on 4 vCPUs (AMD EPYC).", "Together these used 6.6 vCPU-minutes."]}}